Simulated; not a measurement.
{"formula": "CaAl2As2O7", "space_group": "R32", "property": "electronic permittivity and Born charges", "method": {"name": "HSE06 perturbation theory, with the ions held, on the structure from r²SCAN", "program": "dft", "known_error": "In our tests of HSE06 on 19 crystals without moments, the electronic permittivity was typically 2% from the measured one, and at worst 35% too low."}, "notes": ["The indices and the reflectance, at normal incidence, hold well below the gap and above the vibrations, and the polarisability is by Clausius and Mossotti's relation. A single permittivity is a mean over directions, and the single index and the reflectance follow from the mean electronic permittivity. The principal indices are listed lowest first, and the birefringence is their spread.", "Tensors have x along a and y in the plane of a and b, and a Born tensor is that of the atom at its site's listed position, with a row for each direction of the field. An element's sites are numbered in the structure's order.", "The structure's stability wasn't tested in HSE06.", "The remaining notes are on the crystal's structure and ground state.", "The gap in r²SCAN is typically 20 to 30% too narrow, by our tests."], "structure": {"cell": {"a": 5.112, "c": 22.973}, "sites": [["Ca", "3a", 0, 0, 0], ["Al", "6c", 0, 0, 0.4262], ["As", "6c", 0, 0, 0.2293], ["O", "3b", 0, 0, 0.5], ["O", "18f", 0.0134, 0.3859, 0.9352]], "relaxed_in": "r²SCAN", "starting_structure": "a calculated one from the Open Quantum Materials Database"}, "values": {"electronic_permittivity": 2.93, "refractive_index": 1.71, "principal_refractive_indices": [1.643, 1.747, 1.747], "birefringence": 0.105, "reflectance_below_the_gap": 0.069, "electronic_polarisability_Å3_per_formula_unit": 16.2, "electronic_permittivity_tensor": [[3.05, 0, 0], [0, 3.05, 0], [0, 0, 2.7]], "born_charges_e": [{"site": "Ca", "mean": 2.55, "tensor": [[2.42, 0, 0], [0, 2.42, 0], [0, 0, 2.81]]}, {"site": "Al", "mean": 2.65, "tensor": [[2.82, 0.31, 0], [-0.31, 2.82, 0], [0, 0, 2.31]]}, {"site": "As", "mean": 2.47, "tensor": [[2.77, 0.08, 0], [-0.08, 2.77, 0], [0, 0, 1.86]]}, {"site": "O1", "mean": -1.89, "tensor": [[-1.64, 0, 0], [0, -1.64, 0], [0, 0, -2.4]]}, {"site": "O2", "mean": -1.82, "tensor": [[-2.04, -0.64, 0.33], [-0.71, -1.95, 0.73], [-0.02, 0.4, -1.46]]}]}, "ground_state": {"method": "r²SCAN", "program": "dft", "energy_above_hull_meV_per_atom": 18, "magnetic_order": "none"}, "run_times": {"this_property": ["HSE06 single point (12 atoms, 16 k-points): 7 s on 16 vCPUs (AMD EPYC).", "HSE06 DFPT permittivity and Born charges with their ground state (12 atoms, 16 k-points, further k-points of its own for the field's response): 24 s on 16 vCPUs (AMD EPYC).", "Together these used 8.3 vCPU-minutes."]}}